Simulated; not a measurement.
{"formula": "MgBe2Te3", "space_group": "Cc", "property": "point defect", "of": {"defect": "Be vacancy", "site": ["Be", "4a", 0.497, 0.2427, 0.9929]}, "method": {"name": "HSE06 supercell at one k-point, with the atoms held where r²SCAN+rVV10 left them after a search in PBEsol, and corrected for its size", "program": "VASP 6.6.1, with our DFT code for the band gap and the permittivities, and pydefect 0.10.1 for the correction", "known_error": "This sort of defect wasn't checked systematically, but donors' levels deeper than 0.1 eV were 0.3 eV from measured ones on average, and anion vacancies' 0.5 eV; it binds localised holes less deeply than our study in r²SCAN, by up to 2 eV in the widest gaps."}, "notes": ["Charges from +2 to −2 were calculated, in a supercell of 48 atoms whose images lie 11.0 Å apart. There, at one mean-value k-point, away from Γ, VASP relaxed 38 defect structures with PBEsol, and then, with r²SCAN+rVV10, the best at each charge that the defect held. A relaxation stops, often at its first step in the second functional, once it is predicted to gain under 4 meV more in the first or 8 meV in the second, and that gain is counted. One that runs out of steps may have up to 50 meV left. The size correction (after Kumagai and Oba) uses a static permittivity of 8.2 to 8.3 by axis. Of two sites it is on the one that is lowest at a charge of −2, by 0.15 eV in PBEsol. Its other charges were started only there, and on another site its levels may differ.", "The remaining notes are on the crystal's structure and ground state.", "The gap in r²SCAN+rVV10 is typically 20 to 30% too narrow, by our tests.", "With spin–orbit coupling a gap in r²SCAN+rVV10 is usually too narrow, so it needn't be nearer the real one than the gap without."], "caution": "Some of these results are doubtful; see the notes after them.", "values": {"host_band_gap_eV": 2.76, "stable_charges": [0, -1, -2], "further_charges_may_be_stable": true, "transition_levels": [{"charges": "0/-1", "above_valence_band_eV": null, "below_conduction_band_eV": null}, {"charges": "-1/-2", "above_valence_band_eV": 0.94, "below_conduction_band_eV": 1.82}]}, "structure": {"cell": {"a": 7.219, "b": 12.614, "c": 7.152, "beta": 108.58}, "sites": [["Mg", "4a", 0, 0.0862, 0], ["Be", "4a", 0.0011, 0.4165, 0.9937], ["Be", "4a", 0.497, 0.2427, 0.9929], ["Te", "4a", 0.3554, 0.3986, 0.0976], ["Te", "4a", 0.3602, 0.233, 0.6262], ["Te", "4a", 0.4034, 0.08, 0.1295]], "relaxed_in": "r²SCAN+rVV10", "starting_structure": "a calculated one from the Alexandria database"}, "ground_state": {"method": "r²SCAN+rVV10", "program": "our DFT code", "energy_above_hull_meV_per_atom": 45, "magnetic_order": "none"}, "notes_on_the_results": {"notes": ["VASP then ran HSE06 on three of the defect's structures and on the perfect cell, with the atoms held. Those are the states that were stable in r²SCAN or might become so, and the hybrid hasn't tested any other charge. The valence-band top is the perfect cell's highest level, moved by r²SCAN's step from its k-point to the true top, and the gap of 2.8 eV is HSE06's by our DFT code. These values leave out spin–orbit coupling, which narrows the ground state's gap by 0.26 eV.", "As the Fermi level rises through the gap, the defect's charge goes from 0 to −1, then −2. (0/−1) isn't settled: at a charge of 0, a further hole may well be held like the one before it, but this method can't show by how much. (−1/−2) lies 0.94 eV above the valence-band top and 1.82 eV below the conduction-band bottom. It isn't known whether the defect can turn positive.", "Counting from the valence-band top, the study from r²SCAN+rVV10's energies, in the same gap, has (0/−1) not settled; (−1/−2) at 1.20 eV. That study's energy at a charge of −1 isn't plain r²SCAN's, whose self-interaction tends to spread a carrier. The trapped hole's energy is taken from its orbital, as calculated in the same structure without that carrier.", "At a charge of −2, its 4 nearest Te (at first 2.44 to 2.51 Å away) move by up to 0.1 Å outwards and 0.2 Å inwards. At a charge of −1, with one unpaired electron and 44% of the atoms' spin on one Te, its 4 nearest Te (at first 2.44 to 2.51 Å away) move by up to 0.2 Å outwards and 0.2 Å inwards.", "At a charge of −1 a carrier has a wide orbital, which in so small a cell gains up to 0.11 eV too much by exchange with itself, so it may be bound that much less. With self-interaction taken out, the study in r²SCAN traps a hole 1.20 eV from the valence-band top, at a charge of −1. Methods can differ by half an eV or more on such a carrier, even on one structure.", "At a charge of +2 at least one starting structure didn't settle, or rearranged the whole cell, and is left out. At a charge of 0 or above, the vacancy's holes can bond the anions around it in many ways. So further starting structures brought those anions together, or moved one towards the empty site. The most promising new structures, if any, were also relaxed in r²SCAN+rVV10, and count where it finds them clearly lower. A still lower one isn't ruled out.", "HSE06 often makes so wide a gap too narrow, by a few tenths of an eV or, in the widest, by over 2 eV, so levels may lie further from one edge or both than is given, and one just inside the true gap may be missed."]}, "run_times": {"this_property": ["Our DFT code, r²SCAN single point, 2 runs (12 atoms): 15 s (36 k-points) and 30 s (135 k-points) on 4 vCPUs (AMD EPYC).", "Our DFT code, r²SCAN single point with band energies (12 atoms, 36 k-points, bands at 79 k-points): 15 s on 16 vCPUs (AMD EPYC).", "Our DFT code, r²SCAN single point with band energies, 2 runs (12 atoms, 36 k-points): 17 s (bands at 8 k-points) and 21 s (bands at 20 k-points) on 4 vCPUs (AMD EPYC).", "Our DFT code, HSE06 single point with band energies (12 atoms, 36 k-points, bands at 1 k-point): 4.2 min on 16 vCPUs (Intel Xeon).", "Our DFT code, r²SCAN single point with band energies (12 atoms, 4×4×4 k-mesh, bands at 4 k-points): 16 s on 4 vCPUs (Intel Xeon 6975P-C).", "Our DFT code, r²SCAN DFPT Γ-point phonons, permittivity and Born charges with their ground state (12 atoms, 60 k-points, further k-points of its own for the field's response): 6.7 min on 4 vCPUs (Intel Xeon Platinum 8488C).", "pydefect, finite-size charge corrections, 39 runs: 1 to 3 s each on 4 vCPUs (AMD EPYC), summing to 77 s.", "Its runs, timed or not, include those on the perfect crystal, and the semilocal search for the defect's structures."]}}